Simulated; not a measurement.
{"formula": "CaRhSn", "space_group": "P-62m", "property": "Bader charges", "method": {"name": "r²SCAN, with Bader's analysis of the density", "program": "our DFT code", "known_error": "In our tests on over 100 crystals, our DFT code's and VASP's mean charges of an element differed by 0.01 e in the median, and by about 0.3 e at most, in perchlorates, where our DFT code's match a calculation with all the electrons."}, "notes": ["Sites are numbered by element in the order of the structure's list, and are given only where an element's atoms differ by 0.05 e or more.", "A Bader charge is not an oxidation state: in a salt it's usually smaller, and in an alloy it also counts how the atoms share the space.", "Our own script averages the atoms' charges, and gives any maximum of the density on a bond between two like atoms of a non-metal or metalloid to those atoms.", "Electrons between the atoms, as in an electride, count as an atom's unless the density has a maximum there.", "The values leave out spin–orbit coupling."], "caution": "The crystal's structure or ground state is in some doubt; see the notes after the results.", "structure": {"cell": {"a": 7.187, "c": 4.309}, "sites": [["Ca", "3f", 0.411, 0, 0], ["Rh", "1a", 0, 0, 0], ["Rh", "2d", "1/3", "2/3", 0.5], ["Sn", "3g", 0.7484, 0, 0.5]], "relaxed_in": "r²SCAN", "starting_structure": "a calculated one from the Alexandria database"}, "values": {"mean_charges_e": {"Ca": 1.35, "Rh": -1.28, "Sn": -0.07}, "charges_of_unlike_sites_e": {"Rh1": -1.15, "Rh2": -1.34}, "mean_basin_volumes_Å3": {"Ca": 13.5, "Rh": 26.3, "Sn": 24.5}}, "ground_state": {"method": "r²SCAN", "program": "our DFT code", "energy_above_hull_meV_per_atom": 72, "magnetic_order": "none"}, "notes_on_the_results": {"notes": ["The remaining notes are on the crystal's structure and ground state.", "The crystal lies 72 meV per atom above another structure of this formula, one from OQMD in space group Pnma."]}, "run_times": {"this_property": ["Our DFT code, r²SCAN single point with Bader charges (9 atoms, 588 k-points): 57 s on 4 vCPUs (Intel Xeon)."]}}